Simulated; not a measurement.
{"formula": "In2AsP", "space_group": "R3m", "property": "electronic permittivity and Born charges", "method": {"name": "HSE06 perturbation theory, with the ions held, on the structure from r²SCAN+rVV10", "program": "our DFT code", "known_error": "In our tests of HSE06 on 19 crystals without moments, the electronic permittivity was typically 2% from the measured one, and at worst 35% too low."}, "notes": ["The indices and the reflectance, at normal incidence, hold well below the gap and above the vibrations, and the polarisability is by Clausius and Mossotti's relation. A single permittivity is a mean over directions, and the single index and the reflectance follow from the mean electronic permittivity. The principal indices are listed lowest first, and the birefringence is their spread.", "Tensors have x along a and y in the plane of a and b, and a Born tensor is that of the atom at its site's listed position, with a row for each direction of the field. An element's sites are numbered in the structure's order.", "The structure's stability wasn't tested in HSE06."], "caution": "Some of these results are doubtful; see the notes after them.", "values": {"electronic_permittivity": 10.2, "refractive_index": 3.2, "principal_refractive_indices": [3.192, 3.204, 3.204], "birefringence": 0.012, "reflectance_below_the_gap": 0.274, "electronic_polarisability_Å3_per_formula_unit": 19.3, "electronic_permittivity_tensor": [[10.3, 0, 0], [0, 10.3, 0], [0, 0, 10.2]], "born_charges_e": [{"site": "In1", "mean": 2.51, "tensor": [[2.53, 0, 0], [0, 2.53, 0], [0, 0, 2.46]]}, {"site": "In2", "mean": 2.63, "tensor": [[2.6, 0, 0], [0, 2.6, 0], [0, 0, 2.69]]}, {"site": "As", "mean": -2.43, "tensor": [[-2.43, 0, 0], [0, -2.43, 0], [0, 0, -2.42]]}, {"site": "P", "mean": -2.71, "tensor": [[-2.71, 0, 0], [0, -2.71, 0], [0, 0, -2.73]]}]}, "structure": {"cell": {"a": 4.23, "c": 20.728}, "sites": [["In", "3a", 0, 0, 0], ["In", "3a", 0, 0, 0.4955], ["As", "3a", 0, 0, 0.6224], ["P", "3a", 0, 0, 0.1231]], "relaxed_in": "r²SCAN+rVV10", "starting_structure": "a calculated one from the Alexandria database"}, "ground_state": {"method": "r²SCAN+rVV10", "program": "our DFT code", "energy_above_hull_meV_per_atom": 6, "magnetic_order": "none"}, "repeats": [{"of": "the electrons' response", "report": ["Electronic permittivity: no result. In HSE06 the least direct gap is only 0.84 eV, and under 1 eV VASP's response needs more k-points than we give it time for."]}], "notes_on_the_results": {"notes": ["Where the gap without exact exchange is narrow or closed, as it is here, HSE06's electronic permittivity can be far off.", "The remaining notes are on the crystal's structure and ground state.", "At its size, the gap in r²SCAN+rVV10 is typically 20 to 40% too narrow, by our tests, and can be under half the real one."]}, "run_times": {"this_property": ["Our DFT code, HSE06 single point (4 atoms, 108 k-points): 12 s on 16 vCPUs (AMD EPYC).", "Our DFT code, HSE06 DFPT permittivity and Born charges with their ground state (4 atoms, 108 k-points, 2,048-point non-uniform k-mesh for the field's response in a reduced basis, 3×3×3 k-mesh for the exact exchange in that response): 5.7 min on 32 vCPUs (AMD EPYC).", "Together these used 3.1 vCPU-hours."]}}